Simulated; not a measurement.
{"material": "amorphous SiO₂/largely crystalline HfO₂ with an oxide layer of 50% La and 50% Lu, at 3.6×10¹⁴ cations/cm²", "family": "thinner and thicker dipole layers between amorphous silica and largely crystalline hafnia", "design": {"dopant": "Lu", "codopant": "La", "share": 50, "cations": 4}, "added_cations_1e14_per_cm2": {"La": 1.81, "Lu": 1.81}, "method": "Learned potentials made this structure. NEP89 quenched the two films, and PET-MAD relaxed them, and then, with every mass set to 25 u, melted the middle of the stack at 5000 K, held it at 3200 K for 4.5 ps, cooled it to 1400 K in 9 ps and then to 100 K, and relaxed it. r²SCAN at 500 eV (PAW, Γ point, dipole correction) then relaxed it for up to 12 steps, towards 0.12 eV/Å. Atoms tagged 0 stayed where the potentials put them, and those tagged 2 moved as one body. The undoped stacks' and crystalline oxides' values were calculated beforehand in the DFT code, with the same PAW files. A threshold shift is the vacuum step of a blank, which is the same stack with a layer of HfO₂, less this stack's. The blank's layer has as many cations as this one. What HSE06 adds to the blank is taken from a blank with eight. No cell was tested for whether bonds still join the silica to the hafnia.", "check_against_measurements": "At this dose the method failed its check. With La, Al and Y, mean shifts from the blank were 0.165 V off, where predicting no shift gives 0.166, though the three came out in the measured order. From the stack with no layer, which wasn't the check's zero, they were 0.05 V off. The measured values were interpolated or scaled from other doses, and the other elements and quantities are unchecked at this one. Measured with La alone, in other stacks: −55 mV for each 10¹⁴/cm² (Suarez-Segovia et al., IEEE Electron Device Letters), and −0.35 V from a cap of unknown dose (Sato et al., VLSI Symposium 2008). No measured shift was compared for Lu.", "limits": "There is no silicon channel, gate metal or fixed charge, and the layer was put at the interface by hand. The potentials have no explicit long-range electrostatics. PET-MAD's energies favour large dipoles more than r²SCAN's do, so it probably exaggerates differences between layers. The slab's free faces can set its gap. The melt's height is fixed by an assumed volume for each oxide, which the added thickness mostly repeats.", "note": "This is one small glass. Its step scatters from glass to glass by 0.6 to 1.2 V, depending on the layer, so only the mean of many is a prediction. A state's shares are as the DFT code divides it among the atoms, and another division would give other shares.", "zero_of_the_shifts": "The blank only adds HfO₂ to HfO₂, which should shift nothing, yet its vacuum step lies 0.21 ± 0.05 V from that of the stack with no layer, for an unknown cause. So the zero of these shifts is unsure by about that much, and those from the blank were mostly more negative than the measured ones.", "threshold_shift_of_all_cells_V": {"mean": -0.319, "standard_error": 0.07, "cells": 128, "mean_from_the_stack_with_no_layer": -0.106}, "r2SCAN": {"vacuum_step_hafnia_less_silica_eV": -0.612, "slab_gap_eV": 3.881, "highest_filled_state_shares": {"O": 0.94, "Si": 0.01, "Hf": 0.05, "Lu": 0.0, "La": 0.0}, "lowest_empty_state_shares": {"O": 0.39, "Si": 0.01, "Hf": 0.6, "Lu": 0.0, "La": 0.01}, "threshold_shift_V": -0.073, "largest_force_left_eV_per_angstrom": 0.119, "dopants": {"La": {"effective_coordination_number": 5.61, "oxygen_bond_angstrom": 2.459, "share_of_its_oxygens_on_Si": 0.58, "share_of_its_oxygens_on_Hf": 0.67}, "Lu": {"effective_coordination_number": 6.1, "oxygen_bond_angstrom": 2.315, "share_of_its_oxygens_on_Si": 0.42, "share_of_its_oxygens_on_Hf": 0.83}}, "Si_O_Si_bridges": 40, "oxygens_on_one_Si": 16, "O_O_bonds": 0}, "structure_from_the_learned_potentials": {"cell_angstrom": [10.5, 10.5, 28.0], "elements": "O O O Si O Si Si Si O O O O O O Si O Si Si O O O O O O Si O Si O O Si Si Si O Si O O O Si Si O O O O O O O O Si O O O Si O Si O O O O O O Si O Si O Si O Si O Si O Si O O O O O O O Hf O O O O O O Hf Hf Hf O Hf O Hf O O Hf O O O O O O O O O O Hf O O Hf O O O O Hf O Hf Hf O O O O Hf O Hf O O Hf O O O Hf Hf O O Hf Hf Hf Hf O Hf Hf O O Hf O Lu La O O O La O O Lu", "tags": "1010001111111110011110001100010101011111001110111010111000000010011100001121121121221222111112221212112112221122111122222121122111112122222122211111111111", "positions_angstrom": [[6.603, 7.12, 11.431], [4.009, 0.845, 5.806], [8.62, 8.742, 12.52], [4.506, 9.771, 5.921], [3.148, 3.468, 6.273], [2.521, 4.906, 6.87], [3.315, 5.074, 9.819], [9.388, 1.847, 9.84], [4.74, 3.035, 13.659], [9.682, 5.55, 10.673], [5.718, 5.913, 14.453], [1.034, 8.885, 14.088], [1.834, 5.566, 10.204], [7.031, 10.386, 11.757], [5.16, 1.48, 13.732], [4.399, 2.02, 8.166], [7.486, 9.611, 6.112], [4.018, 2.11, 9.773], [8.568, 0.98, 18.223], [2.842, 1.194, 10.476], [9.104, 0.557, 10.761], [7.993, 0.663, 5.971], [10.472, 0.589, 6.355], [8.596, 8.468, 5.698], [5.599, 0.298, 11.133], [7.122, 5.296, 9.697], [9.773, 7.464, 6.254], [3.448, 8.718, 5.21], [9.188, 4.302, 8.383], [0.552, 10.405, 13.79], [3.411, 1.947, 6.868], [8.584, 4.633, 9.828], [0.634, 7.739, 5.364], [1.488, 1.616, 11.362], [2.069, 1.305, 7.527], [1.002, 0.304, 12.248], [0.868, 6.37, 12.408], [8.412, 9.656, 11.212], [0.613, 6.383, 10.829], [8.594, 3.146, 10.518], [2.666, 6.396, 6.162], [0.243, 10.16, 8.751], [8.694, 8.773, 9.862], [3.522, 3.554, 10.231], [1.53, 2.805, 12.469], [9.349, 5.873, 6.181], [5.516, 9.751, 9.891], [4.549, 7.846, 17.923], [0.58, 7.871, 10.211], [8.902, 1.745, 8.249], [5.455, 1.751, 10.439], [9.834, 4.478, 6.895], [4.539, 5.858, 10.492], [4.54, 6.072, 15.539], [0.46, 2.107, 10.155], [1.863, 9.152, 7.05], [10.144, 7.732, 7.831], [6.03, 9.548, 5.339], [9.42, 3.087, 6.089], [0.948, 4.583, 7.044], [9.185, 1.55, 6.649], [3.348, 5.159, 8.227], [6.01, 6.444, 10.124], [7.209, 9.273, 7.675], [2.166, 7.961, 5.935], [6.784, 1.563, 13.886], [10.156, 8.673, 9.148], [9.425, 0.19, 14.099], [1.078, 0.036, 7.411], [4.611, 9.432, 7.519], [5.838, 8.989, 8.473], [5.655, 7.423, 8.862], [5.73, 4.47, 19.081], [8.018, 5.83, 16.762], [1.681, 4.374, 22.738], [1.339, 4.753, 14.572], [7.856, 5.045, 13.395], [4.12, 0.865, 22.788], [7.443, 9.974, 14.066], [0.378, 4.317, 19.105], [1.716, 2.628, 20.781], [4.26, 4.497, 15.973], [1.68, 0.874, 22.734], [6.932, 7.869, 22.739], [1.061, 0.992, 14.913], [5.557, 4.368, 21.265], [0.309, 4.371, 21.262], [8.226, 6.118, 22.362], [0.36, 7.974, 19.18], [9.623, 4.401, 17.191], [0.493, 0.802, 19.125], [7.106, 6.187, 18.578], [4.706, 0.488, 12.499], [4.122, 4.367, 22.789], [5.557, 0.867, 21.266], [9.37, 0.87, 22.79], [6.178, 2.693, 16.94], [1.718, 9.619, 20.78], [3.058, 7.371, 18.229], [9.373, 4.369, 22.788], [8.797, 3.301, 15.588], [3.261, 2.042, 17.653], [9.689, 2.622, 20.972], [5.25, 6.686, 16.926], [7.956, 8.143, 14.984], [8.224, 9.617, 22.364], [9.694, 9.622, 20.975], [4.44, 2.617, 20.975], [7.29, 2.391, 18.723], [7.159, 0.086, 16.027], [6.967, 6.12, 20.779], [9.692, 6.12, 20.969], [8.305, 7.887, 18.346], [1.52, 2.536, 18.637], [0.203, 6.132, 17.187], [7.067, 7.082, 13.359], [8.222, 2.619, 22.365], [4.442, 9.616, 20.972], [6.968, 9.614, 20.782], [6.932, 4.371, 22.735], [1.682, 7.868, 22.732], [9.605, 9.576, 18.726], [1.718, 6.116, 20.776], [1.362, 6.902, 14.268], [4.659, 9.306, 17.308], [4.442, 6.117, 20.972], [0.306, 0.873, 21.265], [5.728, 1.122, 18.957], [0.382, 2.739, 17.009], [5.627, 7.598, 19.125], [5.452, 0.551, 16.888], [9.175, 7.524, 16.35], [9.374, 7.867, 22.785], [8.249, 4.236, 18.64], [0.309, 7.868, 21.26], [5.56, 7.866, 21.265], [2.973, 6.116, 22.361], [2.972, 2.619, 22.364], [4.122, 7.866, 22.789], [1.541, 6.216, 18.697], [2.974, 9.616, 22.363], [6.966, 2.618, 20.782], [6.929, 0.868, 22.735], [4.41, 3.673, 17.786], [10.008, 6.556, 14.783], [9.563, 1.144, 16.102], [10.003, 4.333, 13.269], [4.482, 0.952, 15.136], [5.993, 8.72, 13.633], [3.214, 6.842, 15.126], [2.524, 2.847, 14.71], [9.945, 9.442, 16.807], [2.757, 4.508, 18.464], [6.709, 3.794, 14.717]]}, "structure_after_r2SCAN": {"cell_angstrom": [10.5, 10.5, 28.0], "elements": "O O O Si O Si Si Si O O O O O O Si O Si Si O O O O O O Si O Si O O Si Si Si O Si O O O Si Si O O O O O O O O Si O O O Si O Si O O O O O O Si O Si O Si O Si O Si O Si O O O O O O O Hf O O O O O O Hf Hf Hf O Hf O Hf O O Hf O O O O O O O O O O Hf O O Hf O O O O Hf O Hf Hf O O O O Hf O Hf O O Hf O O O Hf Hf O O Hf Hf Hf Hf O Hf Hf O O Hf O Lu La O O O La O O Lu", "tags": "1010001111111110011110001100010101011111001110111010111000000010011100001121121121221222111112221212112112221122111122222121122111112122222122211111111111", "positions_angstrom": [[6.66, 7.203, 11.405], [4.009, 0.845, 5.806], [8.748, 8.78, 12.47], [4.506, 9.771, 5.921], [3.148, 3.468, 6.273], [2.521, 4.906, 6.87], [3.365, 5.081, 9.82], [9.439, 1.881, 9.824], [4.888, 3.15, 13.513], [9.739, 5.604, 10.63], [5.949, 6.015, 14.32], [1.096, 8.915, 14.07], [1.873, 5.541, 10.189], [7.097, 10.386, 11.693], [5.305, 1.597, 13.624], [4.399, 2.02, 8.166], [7.486, 9.611, 6.112], [4.085, 2.127, 9.77], [8.892, 1.201, 18.087], [2.911, 1.202, 10.446], [9.173, 0.599, 10.756], [7.993, 0.663, 5.971], [10.472, 0.589, 6.355], [8.596, 8.468, 5.698], [5.668, 0.317, 11.097], [7.154, 5.32, 9.724], [9.773, 7.464, 6.254], [3.448, 8.718, 5.21], [9.188, 4.302, 8.383], [0.672, 10.442, 13.724], [3.411, 1.947, 6.868], [8.622, 4.666, 9.838], [0.634, 7.739, 5.364], [1.552, 1.63, 11.308], [2.069, 1.305, 7.527], [1.089, 0.299, 12.168], [0.97, 6.449, 12.352], [8.487, 9.694, 11.18], [0.679, 6.41, 10.786], [8.672, 3.182, 10.534], [2.666, 6.396, 6.162], [0.243, 10.16, 8.751], [8.723, 8.796, 9.837], [3.607, 3.571, 10.241], [1.603, 2.817, 12.41], [9.349, 5.873, 6.181], [5.513, 9.763, 9.876], [4.865, 8.022, 17.77], [0.655, 7.891, 10.158], [8.902, 1.745, 8.249], [5.542, 1.768, 10.392], [9.834, 4.478, 6.895], [4.57, 5.886, 10.506], [4.761, 6.24, 15.38], [0.524, 2.122, 10.095], [1.863, 9.152, 7.05], [10.144, 7.732, 7.831], [6.03, 9.548, 5.339], [9.42, 3.087, 6.089], [0.948, 4.583, 7.044], [9.185, 1.55, 6.649], [3.348, 5.159, 8.227], [6.043, 6.476, 10.141], [7.209, 9.273, 7.675], [2.166, 7.961, 5.935], [6.928, 1.669, 13.753], [10.181, 8.674, 9.136], [9.561, 0.297, 14.028], [1.078, 0.036, 7.411], [4.611, 9.432, 7.519], [5.838, 8.989, 8.473], [5.655, 7.423, 8.862], [6.093, 4.67, 18.918], [8.341, 6.027, 16.651], [2.056, 4.587, 22.575], [1.553, 4.84, 14.478], [8.03, 5.134, 13.246], [4.495, 1.078, 22.624], [7.569, 10.094, 14.074], [0.703, 4.526, 18.915], [2.091, 2.84, 20.618], [4.477, 4.67, 15.835], [2.055, 1.087, 22.571], [7.308, 8.082, 22.575], [1.254, 1.037, 14.801], [5.932, 4.581, 21.101], [0.684, 4.584, 21.099], [8.601, 6.33, 22.199], [0.7, 8.176, 19.018], [9.969, 4.613, 16.977], [0.835, 1.027, 18.962], [7.465, 6.379, 18.45], [4.804, 0.539, 12.469], [4.498, 4.58, 22.625], [5.932, 1.079, 21.102], [9.745, 1.083, 22.627], [6.454, 2.912, 16.783], [2.093, 9.832, 20.617], [3.393, 7.523, 18.115], [9.748, 4.582, 22.625], [9.068, 3.45, 15.424], [3.619, 2.233, 17.516], [10.064, 2.835, 20.809], [5.502, 6.894, 16.719], [8.197, 8.304, 14.938], [8.599, 9.83, 22.2], [10.069, 9.835, 20.811], [4.816, 2.83, 20.812], [7.607, 2.616, 18.547], [7.295, 0.27, 15.983], [7.342, 6.333, 20.616], [10.067, 6.332, 20.806], [8.656, 8.073, 18.231], [1.847, 2.743, 18.474], [0.583, 6.351, 16.981], [7.326, 7.202, 13.281], [8.598, 2.832, 22.202], [4.817, 9.829, 20.809], [7.344, 9.826, 20.618], [7.307, 4.584, 22.572], [2.057, 8.081, 22.569], [9.919, 9.776, 18.593], [2.093, 6.329, 20.613], [1.521, 6.928, 14.199], [4.88, 9.509, 17.223], [4.818, 6.33, 20.809], [0.681, 1.086, 21.102], [6.047, 1.343, 18.833], [0.745, 2.941, 16.806], [5.976, 7.785, 18.942], [5.595, 0.776, 16.833], [9.485, 7.717, 16.22], [9.749, 8.08, 22.622], [8.624, 4.4, 18.455], [0.684, 8.081, 21.097], [5.936, 8.079, 21.102], [3.348, 6.329, 22.197], [3.347, 2.832, 22.2], [4.497, 8.079, 22.626], [1.855, 6.422, 18.543], [3.349, 9.828, 22.199], [7.341, 2.83, 20.619], [7.304, 1.081, 22.572], [4.725, 3.909, 17.65], [10.136, 6.544, 14.679], [9.841, 1.328, 15.989], [10.151, 4.375, 13.193], [4.645, 1.124, 15.049], [6.182, 8.782, 13.648], [3.426, 6.982, 14.948], [2.705, 2.917, 14.64], [10.215, 9.65, 16.679], [3.075, 4.691, 18.348], [6.866, 3.902, 14.573]]}, "run_times": ["melt and quench of 2 cells with the learned potential PET-MAD, 64 runs (154 atoms): 2,233 to 4,545 s each on 4 vCPUs (AMD EPYC, Intel Xeon).", "r²SCAN relaxation, 128 runs (154 atoms): 103 to 852 s each on 16 vCPUs (AMD EPYC, Intel Xeon).", "HSE06 single point, 4 runs (154 atoms): 422 to 694 s each on 16 vCPUs (AMD EPYC)."]}